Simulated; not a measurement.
{"formula": "Fe2V3P6O24Te", "space_group": "P1", "property": "band gap and magnetic moments under pressure", "method": {"name": "r²SCAN+U (U = 2.5 eV on Fe and 1 eV on V), from cells of slightly less and more volume with the shape and atoms relaxed, at 0 K", "program": "dft", "known_error": "In our tests of r²SCAN on nine mostly stiff crystals without moments, the gap's dE/d ln V was on average 1.0 eV from the measured one and its dE/dP 7 meV per GPa, though a soft crystal's error per GPa can be many times that, and those tests say nothing of a magnet's slopes."}, "notes": ["The slopes leave out spin–orbit coupling, which can change them.", "The remaining notes are on the crystal's structure and ground state.", "In our tests on oxides, the gap in r²SCAN with a U missed measured ones by 0.5 eV on average, and was about as often too wide as too narrow.", "r²SCAN+U can choose the wrong magnetic order, or give one to a crystal that really has none.", "With a U, an order of the d orbitals can distort a crystal far more than it really does."], "caution": "Some of these results are doubtful; see the notes after them.", "structure": {"cell": {"a": 8.424, "b": 8.489, "c": 8.495, "alpha": 61.22, "beta": 61.69, "gamma": 61.45}, "sites": [["Fe", "1a", 0, 0, 0], ["Fe", "1a", 0.5001, 0.4968, 0.5061], ["V", "1a", 0.3526, 0.3571, 0.3559], ["V", "1a", 0.6481, 0.6493, 0.6476], ["V", "1a", 0.8607, 0.8618, 0.8611], ["P", "1a", 0.0502, 0.465, 0.7493], ["P", "1a", 0.2543, 0.9435, 0.558], ["P", "1a", 0.4608, 0.7492, 0.0476], ["P", "1a", 0.5544, 0.2539, 0.9394], ["P", "1a", 0.7506, 0.0487, 0.4608], ["P", "1a", 0.9379, 0.5537, 0.2562], ["O", "1a", 0.016, 0.6177, 0.815], ["O", "1a", 0.0539, 0.2673, 0.9157], ["O", "1a", 0.0967, 0.9389, 0.7502], ["O", "1a", 0.1036, 0.4833, 0.3244], ["O", "1a", 0.1904, 0.9432, 0.417], ["O", "1a", 0.2442, 0.4384, 0.5929], ["O", "1a", 0.2609, 0.9148, 0.0552], ["O", "1a", 0.3187, 0.1096, 0.4911], ["O", "1a", 0.4178, 0.7509, 0.5864], ["O", "1a", 0.4204, 0.1944, 0.9214], ["O", "1a", 0.4312, 0.5886, 0.2386], ["O", "1a", 0.4735, 0.3139, 0.1092], ["O", "1a", 0.5052, 0.6909, 0.8824], ["O", "1a", 0.5908, 0.4182, 0.7495], ["O", "1a", 0.5919, 0.2412, 0.4329], ["O", "1a", 0.6137, 0.8116, 0.0204], ["O", "1a", 0.6918, 0.886, 0.4981], ["O", "1a", 0.7443, 0.585, 0.416], ["O", "1a", 0.7488, 0.0941, 0.9418], ["O", "1a", 0.8144, 0.0133, 0.6167], ["O", "1a", 0.8881, 0.5087, 0.6841], ["O", "1a", 0.9178, 0.0589, 0.2632], ["O", "1a", 0.9356, 0.4105, 0.1969], ["O", "1a", 0.9416, 0.7437, 0.0939], ["Te", "1a", 0.1522, 0.153, 0.1485]], "relaxed_in": "r²SCAN+U (U = 2.5 eV on Fe and 1 eV on V)", "starting_structure": "a calculated one from the Materials Project"}, "values": {"gap_slope_with_pressure_meV_per_GPa": null, "gap_slope_with_log_volume_eV": null, "least_direct_gap_slope_with_log_volume_eV": null, "log_moment_slope_with_log_volume": null, "hydrostatic_bulk_modulus_GPa": null}, "ground_state": {"method": "r²SCAN+U", "program": "dft", "energy_above_hull_meV_per_atom": 49, "band_gap_eV": 0.59, "band_gap_with_spin_orbit_eV": 0.58, "magnetic_order": "antiferromagnetic", "kind_of_order_is_decided_in_this_method": false}, "notes_on_the_results": {"notes": ["Under pressure the cell has a strain that costs next to nothing, so no slope is given.", "Its elastic constants didn't settle whether the structure is mechanically stable, and these results are for it with its symmetry kept.", "The remaining notes are on the crystal's structure and ground state.", "The crystal's relaxation began in space group R3 with 36 atoms in the primitive cell, and didn't keep that symmetry.", "The magnetic order is undecided, since the lowest states are too close to rank with confidence."]}, "run_times": {"this_property": ["r²SCAN+U relaxation in a fixed cell, 7 runs (72 atoms, 60 k-points, spin-polarised): from 6.3 min (1 step) to 2.5 h (38 steps) on 16 vCPUs (AMD EPYC), summing to 5.0 h."]}}